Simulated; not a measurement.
{"material": "amorphous P₀.₈La₀.₂O₂.₃ on 4H-SiC", "family": "amorphous insulators on GaN and silicon carbide", "design": {"channel": "4H-SiC", "host": "P", "guest": "La", "share": 0.2, "nitrogen": 0}, "what": "one periodic stack of amorphous P₀.₈La₀.₂O₂.₃ and 4H-SiC(0001), with two interfaces", "formula": "La6C120H24O81P24Si120", "method": "Quenched from the melt with the learned potential PET-MAD, and partly relaxed in r²SCAN with the channel's inner planes held. The barriers use this stack's line-up, HSE06 edges for the channel, and dielectric-dependent PBE0 edges for the vibrating glass. The channel is two mirrored halves, whose backs are capped with hydrogen and face each other across a gap.", "check_against_measurements": {"summary": "Barriers for holes were compared with 18 photoemission values from three groups, mostly of simple oxides on GaN. A change of insulator within one group's values was 0.63 eV off, against 1.03 eV for predicting no change, but among the metal oxides alone it was hardly better than predicting no change. Barriers for electrons failed the same check (1.6 eV off, no better than no change), and oxynitrides, the interface's own dipole and the other properties are unchecked.", "properties": {"barrier for holes": {"bar": "missed, with an error in a change of 0.63 eV, where 0.5 was allowed and predicting no change gives 1.03", "least_change_taken_as_resolved": "0.65 eV"}}, "failed": {"barrier for electrons": "an error in a change of 1.63 eV, against a bar of 0.50 and 1.60 for predicting no change"}}, "known_limit": "Against 12 measured cases on GaN and SiC, ten of this method's conduction edges were within about 0.8 eV, as often high as low. MgO's was about 3 eV too low, and that of an oxide of Al and Ti 1.5 eV too high. So a change in the barrier for electrons between insulators was no better than predicting none.", "caveats": ["By our own rule, a cell is partly crystallised if its cations' strongest Bragg peak is over half a perfect crystal's. Glassy ones have 0.15 to 0.4 of it, and some lie between.", "The hybrid's gaps of these glasses can miss those of real films by about 2 eV either way. Silica's is 9.9 eV against a measured 8.9 (Afanas'ev and Stesmans, 2000), and MgO's barriers on GaN are 2.3 eV for holes and 0.1 for electrons, against a measured 1.2 and 2.8 (Supardan and colleagues, 2019)."], "quench_ps": 13.8, "partly_crystallised": false, "strongest_bragg_peak_of_the_cations": 0.207, "barriers_ev": {"electrons": 4.808, "holes": 1.086}, "r2scan_gap_at_one_k_point_ev": 1.792, "largest_force_left_ev_angstrom": 0.097, "structure_from_learned_potential": {"lattice_angstrom": [[9.228, 5.328, 0.0], [-9.228, 5.328, 0.0], [0.0, 0.0, 46.287]], "sites_fractional": [["Si", 0.0046, 0.5095, 0.5917], ["Si", 0.163, 0.8292, 0.5928], ["Si", 0.0018, 0.0016, 0.5907], ["Si", 0.1661, 0.3331, 0.5897], ["Si", 0.3388, 0.6669, 0.5905], ["Si", 0.3303, 0.1676, 0.5909], ["Si", 0.5027, 0.5046, 0.5896], ["Si", 0.6633, 0.8293, 0.5901], ["Si", 0.4985, 0.9995, 0.5921], ["Si", 0.6766, 0.34, 0.5919], ["Si", 0.832, 0.6781, 0.5941], ["Si", 0.8281, 0.1693, 0.593], ["C", 0.1725, 0.6698, 0.5782], ["C", 0.3309, 0.9998, 0.5799], ["C", 0.1661, 0.1678, 0.5766], ["C", 0.3322, 0.4984, 0.5773], ["C", 0.5003, 0.8357, 0.5775], ["C", 0.5026, 0.3342, 0.5802], ["C", 0.6658, 0.6678, 0.5763], ["C", 0.8323, 0.0017, 0.5804], ["C", 0.6646, 0.1676, 0.5784], ["C", 0.8374, 0.5091, 0.5789], ["C", 0.0029, 0.8372, 0.5783], ["C", 0.9979, 0.3356, 0.5798], ["Si", 0.1676, 0.6674, 0.5374], ["Si", 0.3323, 0.9995, 0.538], ["Si", 0.1666, 0.1663, 0.5366], ["Si", 0.333, 0.4998, 0.5368], ["Si", 0.4998, 0.8337, 0.537], ["Si", 0.5009, 0.3335, 0.5378], ["Si", 0.667, 0.6669, 0.5367], ["Si", 0.833, 0.0003, 0.5379], ["Si", 0.6663, 0.1667, 0.5376], ["Si", 0.8341, 0.5023, 0.538], ["Si", 0.0005, 0.8337, 0.5377], ["Si", 0.999, 0.3337, 0.5378], ["C", 0.1667, 0.5, 0.5242], ["C", 0.3333, 0.8333, 0.5242], ["C", 0.1667, 1.0, 0.5242], ["C", 0.3333, 0.3333, 0.5242], ["C", 0.5, 0.6667, 0.5242], ["C", 0.5, 0.1667, 0.5242], ["C", 0.6667, 0.5, 0.5242], ["C", 0.8333, 0.8333, 0.5242], ["C", 0.6667, 1.0, 0.5242], ["C", 0.8333, 0.3333, 0.5242], ["C", 0.0, 0.6667, 0.5242], ["C", 0.0, 0.1667, 0.5242], ["Si", 0.1667, 0.5, 0.4833], ["Si", 0.3333, 0.8333, 0.4833], ["Si", 0.1667, 1.0, 0.4833], ["Si", 0.3333, 0.3333, 0.4833], ["Si", 0.5, 0.6667, 0.4833], ["Si", 0.5, 0.1667, 0.4833], ["Si", 0.6667, 0.5, 0.4833], ["Si", 0.8333, 0.8333, 0.4833], ["Si", 0.6667, 1.0, 0.4833], ["Si", 0.8333, 0.3333, 0.4833], ["Si", 0.0, 0.6667, 0.4833], ["Si", 0.0, 0.1667, 0.4833], ["C", 0.1667, 0.6667, 0.4696], ["C", 0.3333, 0.0, 0.4696], ["C", 0.1667, 0.1667, 0.4696], ["C", 0.3333, 0.5, 0.4696], ["C", 0.5, 0.8333, 0.4696], ["C", 0.5, 0.3333, 0.4696], ["C", 0.6667, 0.6667, 0.4696], ["C", 0.8333, 0.0, 0.4696], ["C", 0.6667, 0.1667, 0.4696], ["C", 0.8333, 0.5, 0.4696], ["C", 0.0, 0.8333, 0.4696], ["C", 0.0, 0.3333, 0.4696], ["Si", 0.1667, 0.6667, 0.4289], ["Si", 0.3333, 0.0, 0.4289], ["Si", 0.1667, 0.1667, 0.4289], ["Si", 0.3333, 0.5, 0.4289], ["Si", 0.5, 0.8333, 0.4289], ["Si", 0.5, 0.3333, 0.4289], ["Si", 0.6667, 0.6667, 0.4289], ["Si", 0.8333, 0.0, 0.4289], ["Si", 0.6667, 0.1667, 0.4289], ["Si", 0.8333, 0.5, 0.4289], ["Si", 0.0, 0.8333, 0.4289], ["Si", 0.0, 0.3333, 0.4289], ["C", 1.0, 0.5, 0.4154], ["C", 0.1667, 0.8333, 0.4154], ["C", 0.0, 0.0, 0.4154], ["C", 0.1667, 0.3333, 0.4154], ["C", 0.3333, 0.6667, 0.4154], ["C", 0.3333, 0.1667, 0.4154], ["C", 0.5, 0.5, 0.4154], ["C", 0.6667, 0.8333, 0.4154], ["C", 0.5, 1.0, 0.4154], ["C", 0.6667, 0.3333, 0.4154], ["C", 0.8333, 0.6667, 0.4154], ["C", 0.8333, 0.1667, 0.4154], ["Si", 1.0, 0.5, 0.3745], ["Si", 0.1667, 0.8333, 0.3745], ["Si", 0.0, 0.0, 0.3745], ["Si", 0.1667, 0.3333, 0.3745], ["Si", 0.3333, 0.6667, 0.3745], ["Si", 0.3333, 0.1667, 0.3745], ["Si", 0.5, 0.5, 0.3745], ["Si", 0.6667, 0.8333, 0.3745], ["Si", 0.5, 1.0, 0.3745], ["Si", 0.6667, 0.3333, 0.3745], ["Si", 0.8333, 0.6667, 0.3745], ["Si", 0.8333, 0.1667, 0.3745], ["C", 0.1667, 0.6667, 0.3608], ["C", 0.3333, 0.0, 0.3608], ["C", 0.1667, 0.1667, 0.3608], ["C", 0.3333, 0.5, 0.3608], ["C", 0.5, 0.8333, 0.3608], ["C", 0.5, 0.3333, 0.3608], ["C", 0.6667, 0.6667, 0.3608], ["C", 0.8333, 0.0, 0.3608], ["C", 0.6667, 0.1667, 0.3608], ["C", 0.8333, 0.5, 0.3608], ["C", 0.0, 0.8333, 0.3608], ["C", 0.0, 0.3333, 0.3608], ["H", 0.1667, 0.6667, 0.3377], ["H", 0.3333, 0.0, 0.3377], ["H", 0.1667, 0.1667, 0.3377], ["H", 0.3333, 0.5, 0.3377], ["H", 0.5, 0.8333, 0.3377], ["H", 0.5, 0.3333, 0.3377], ["H", 0.6667, 0.6667, 0.3377], ["H", 0.8333, 0.0, 0.3377], ["H", 0.6667, 0.1667, 0.3377], ["H", 0.8333, 0.5, 0.3377], ["H", 0.0, 0.8333, 0.3377], ["H", 0.0, 0.3333, 0.3377], ["Si", 0.9958, 0.4965, 0.9995], ["Si", 0.1671, 0.831, 0.0012], ["Si", 0.9989, 0.9989, 0.0002], ["Si", 0.1696, 0.3389, 0.9998], ["Si", 0.3329, 0.6641, 0.0015], ["Si", 0.3372, 0.1672, 0.9995], ["Si", 0.4964, 0.5017, 0.001], ["Si", 0.6623, 0.8336, 0.9992], ["Si", 0.501, 0.0037, 0.0023], ["Si", 0.6637, 0.3312, 0.0016], ["Si", 0.8341, 0.6756, 0.9992], ["Si", 0.8296, 0.162, 0.9972], ["C", 0.164, 0.6631, 0.0133], ["C", 0.3317, 0.0002, 0.014], ["C", 0.1684, 0.1683, 0.0112], ["C", 0.3326, 0.5002, 0.0156], ["C", 0.4967, 0.8344, 0.0138], ["C", 0.4983, 0.3346, 0.0138], ["C", 0.6655, 0.6672, 0.013], ["C", 0.8328, 0.9987, 0.0131], ["C", 0.6684, 0.168, 0.0146], ["C", 0.8314, 0.5034, 0.0117], ["C", 0.0017, 0.8344, 0.0139], ["C", 0.9983, 0.3313, 0.0122], ["Si", 0.1661, 0.6656, 0.0546], ["Si", 0.3329, 0.0002, 0.0549], ["Si", 0.167, 0.1671, 0.0539], ["Si", 0.3331, 0.5, 0.0554], ["Si", 0.4997, 0.8336, 0.0547], ["Si", 0.4993, 0.3334, 0.0547], ["Si", 0.6668, 0.6669, 0.0542], ["Si", 0.8332, 1.0, 0.0539], ["Si", 0.6676, 0.1668, 0.0548], ["Si", 0.833, 0.5009, 0.054], ["Si", 0.9999, 0.8334, 0.0547], ["Si", 0.9995, 0.3327, 0.0538], ["C", 0.1667, 0.5, 0.0679], ["C", 0.3333, 0.8333, 0.0679], ["C", 0.1667, 1.0, 0.0679], ["C", 0.3333, 0.3333, 0.0679], ["C", 0.5, 0.6667, 0.0679], ["C", 0.5, 0.1667, 0.0679], ["C", 0.6667, 0.5, 0.0679], ["C", 0.8333, 0.8333, 0.0679], ["C", 0.6667, 1.0, 0.0679], ["C", 0.8333, 0.3333, 0.0679], ["C", 0.0, 0.6667, 0.0679], ["C", 0.0, 0.1667, 0.0679], ["Si", 0.1667, 0.5, 0.1088], ["Si", 0.3333, 0.8333, 0.1088], ["Si", 0.1667, 1.0, 0.1088], ["Si", 0.3333, 0.3333, 0.1088], ["Si", 0.5, 0.6667, 0.1088], ["Si", 0.5, 0.1667, 0.1088], ["Si", 0.6667, 0.5, 0.1088], ["Si", 0.8333, 0.8333, 0.1088], ["Si", 0.6667, 1.0, 0.1088], ["Si", 0.8333, 0.3333, 0.1088], ["Si", 0.0, 0.6667, 0.1088], ["Si", 0.0, 0.1667, 0.1088], ["C", 0.1667, 0.6667, 0.1224], ["C", 0.3333, 0.0, 0.1224], ["C", 0.1667, 0.1667, 0.1224], ["C", 0.3333, 0.5, 0.1224], ["C", 0.5, 0.8333, 0.1224], ["C", 0.5, 0.3333, 0.1224], ["C", 0.6667, 0.6667, 0.1224], ["C", 0.8333, 0.0, 0.1224], ["C", 0.6667, 0.1667, 0.1224], ["C", 0.8333, 0.5, 0.1224], ["C", 0.0, 0.8333, 0.1224], ["C", 0.0, 0.3333, 0.1224], ["Si", 0.1667, 0.6667, 0.1632], ["Si", 0.3333, 0.0, 0.1632], ["Si", 0.1667, 0.1667, 0.1632], ["Si", 0.3333, 0.5, 0.1632], ["Si", 0.5, 0.8333, 0.1632], ["Si", 0.5, 0.3333, 0.1632], ["Si", 0.6667, 0.6667, 0.1632], ["Si", 0.8333, 0.0, 0.1632], ["Si", 0.6667, 0.1667, 0.1632], ["Si", 0.8333, 0.5, 0.1632], ["Si", 0.0, 0.8333, 0.1632], ["Si", 0.0, 0.3333, 0.1632], ["C", 1.0, 0.5, 0.1767], ["C", 0.1667, 0.8333, 0.1767], ["C", 0.0, 0.0, 0.1767], ["C", 0.1667, 0.3333, 0.1767], ["C", 0.3333, 0.6667, 0.1767], ["C", 0.3333, 0.1667, 0.1767], ["C", 0.5, 0.5, 0.1767], ["C", 0.6667, 0.8333, 0.1767], ["C", 0.5, 1.0, 0.1767], ["C", 0.6667, 0.3333, 0.1767], ["C", 0.8333, 0.6667, 0.1767], ["C", 0.8333, 0.1667, 0.1767], ["Si", 1.0, 0.5, 0.2176], ["Si", 0.1667, 0.8333, 0.2176], ["Si", 0.0, 0.0, 0.2176], ["Si", 0.1667, 0.3333, 0.2176], ["Si", 0.3333, 0.6667, 0.2176], ["Si", 0.3333, 0.1667, 0.2176], ["Si", 0.5, 0.5, 0.2176], ["Si", 0.6667, 0.8333, 0.2176], ["Si", 0.5, 1.0, 0.2176], ["Si", 0.6667, 0.3333, 0.2176], ["Si", 0.8333, 0.6667, 0.2176], ["Si", 0.8333, 0.1667, 0.2176], ["C", 0.1667, 0.6667, 0.2312], ["C", 0.3333, 0.0, 0.2312], ["C", 0.1667, 0.1667, 0.2312], ["C", 0.3333, 0.5, 0.2312], ["C", 0.5, 0.8333, 0.2312], ["C", 0.5, 0.3333, 0.2312], ["C", 0.6667, 0.6667, 0.2312], ["C", 0.8333, 0.0, 0.2312], ["C", 0.6667, 0.1667, 0.2312], ["C", 0.8333, 0.5, 0.2312], ["C", 0.0, 0.8333, 0.2312], ["C", 0.0, 0.3333, 0.2312], ["H", 0.1667, 0.6667, 0.2543], ["H", 0.3333, 0.0, 0.2543], ["H", 0.1667, 0.1667, 0.2543], ["H", 0.3333, 0.5, 0.2543], ["H", 0.5, 0.8333, 0.2543], ["H", 0.5, 0.3333, 0.2543], ["H", 0.6667, 0.6667, 0.2543], ["H", 0.8333, 0.0, 0.2543], ["H", 0.6667, 0.1667, 0.2543], ["H", 0.8333, 0.5, 0.2543], ["H", 0.0, 0.8333, 0.2543], ["H", 0.0, 0.3333, 0.2543], ["O", 0.1992, 0.3686, 0.9644], ["O", 0.3081, 0.9003, 0.9186], ["O", 0.7126, 0.3494, 0.6267], ["O", 0.8272, 0.7166, 0.6264], ["P", 0.9199, 0.8522, 0.9432], ["O", 0.5056, 0.529, 0.6247], ["O", 0.5116, 0.095, 0.7308], ["O", 0.3038, 0.8571, 0.7664], ["P", 0.5109, 0.1695, 0.9513], ["P", 0.1647, 0.1736, 0.6386], ["P", 0.1198, 0.4673, 0.7892], ["O", 0.3827, 0.3922, 0.6709], ["O", 0.5316, 0.6696, 0.6707], ["La", 0.7541, 0.3181, 0.8196], ["P", 0.095, 0.663, 0.6494], ["O", 0.6872, 0.3618, 0.7384], ["O", 0.7413, 0.9226, 0.7294], ["O", 0.591, 0.9355, 0.672], ["O", 0.0435, 0.8473, 0.9248], ["O", 0.3315, 0.6402, 0.9661], ["O", 0.8808, 0.3608, 0.6694], ["O", 0.6429, 0.8267, 0.9653], ["O", 0.2139, 0.6355, 0.7977], ["O", 0.1107, 0.752, 0.8663], ["P", 0.7664, 0.2735, 0.6493], ["O", 0.6384, 0.3066, 0.9663], ["O", 0.4815, 0.5624, 0.7925], ["O", 0.6398, 0.9079, 0.8787], ["O", 0.0281, 0.5328, 0.6267], ["O", 0.5021, 0.0286, 0.9666], ["O", 0.9848, 0.4877, 0.9642], ["O", 0.2493, 0.866, 0.8194], ["P", 0.9515, 0.3202, 0.885], ["O", 0.906, 0.1123, 0.6964], ["O", 0.186, 0.4741, 0.7562], ["O", 0.9586, 0.6427, 0.6661], ["O", 0.8073, 0.1756, 0.6286], ["O", 0.5704, 0.2851, 0.8554], ["O", 0.1024, 0.6476, 0.9238], ["P", 0.2667, 0.4016, 0.7425], ["O", 0.9622, 0.1469, 0.7509], ["O", 0.3899, 0.3135, 0.8219], ["P", 0.9585, 0.7256, 0.6955], ["P", 0.2096, 0.7779, 0.791], ["O", 0.8879, 0.0276, 0.8535], ["O", 0.5409, 0.1644, 0.9208], ["O", 0.9134, 0.3941, 0.8623], ["O", 0.3693, 0.975, 0.6739], ["O", 0.6144, 0.4259, 0.7931], ["O", 0.3668, 0.6581, 0.626], ["O", 0.6334, 0.8049, 0.6254], ["O", 0.1957, 0.3418, 0.7117], ["O", 0.3609, 0.3225, 0.8757], ["O", 0.3689, 0.1654, 0.9634], ["P", 0.9525, 0.5065, 0.932], ["O", 0.7759, 0.187, 0.7301], ["O", 0.851, 0.7151, 0.9636], ["O", 0.2283, 0.2649, 0.7609], ["P", 0.0763, 0.1084, 0.7643], ["O", 0.0258, 0.0368, 0.627], ["La", 0.6534, 0.9712, 0.928], ["P", 0.6478, 0.2061, 0.7457], ["O", 0.8127, 0.1483, 0.9631], ["O", 0.6168, 0.1754, 0.6642], ["O", 0.655, 0.1796, 0.7773], ["O", 0.3435, 0.5199, 0.9197], ["O", 0.8195, 0.73, 0.7858], ["O", 0.0059, 0.8447, 0.8266], ["P", 0.3374, 0.5079, 0.9507], ["O", 0.9655, 0.4219, 0.7848], ["O", 0.2135, 0.0254, 0.854], ["O", 0.8279, 0.8725, 0.9224], ["O", 0.4903, 0.988, 0.627], ["O", 0.0841, 0.3099, 0.88], ["P", 0.4758, 0.3498, 0.8549], ["O", 0.21, 0.6736, 0.6678], ["O", 0.4697, 0.5011, 0.9655], ["O", 0.0221, 0.8836, 0.6861], ["La", 0.2656, 0.9532, 0.7211], ["O", 0.1672, 0.3098, 0.6259], ["P", 0.5034, 0.66, 0.6397], ["O", 0.0039, 0.9849, 0.9643], ["P", 0.8386, 0.0842, 0.7261], ["O", 0.0926, 0.0028, 0.7461], ["O", 0.824, 0.514, 0.925], ["O", 0.3262, 0.1985, 0.71], ["La", 0.785, 0.8739, 0.6774], ["O", 0.9688, 0.3845, 0.9167], ["P", 0.1684, 0.8113, 0.9321], ["P", 0.5095, 0.0052, 0.6616], ["O", 0.0464, 0.7076, 0.7186], ["O", 0.1606, 0.386, 0.8092], ["P", 0.285, 0.286, 0.6918], ["O", 0.7038, 0.0948, 0.8386], ["O", 0.1466, 0.8007, 0.628], ["O", 0.87, 0.5764, 0.8219], ["O", 0.1473, 0.1655, 0.6711], ["La", 0.6682, 0.5646, 0.7486], ["P", 0.7552, 0.0344, 0.8622], ["P", 0.1452, 0.8693, 0.8462], ["O", 0.797, 0.6675, 0.7025], ["La", 0.1309, 0.1902, 0.8435], ["O", 0.5716, 0.5165, 0.8422], ["P", 0.9203, 0.7123, 0.8056], ["P", 0.5168, 0.4675, 0.8095], ["O", 0.2982, 0.1666, 0.6271], ["O", 0.8161, 0.1598, 0.8896], ["O", 0.0528, 0.0844, 0.7956], ["O", 0.0493, 0.7323, 0.7836], ["O", 0.4236, 0.4965, 0.7373], ["O", 0.1695, 0.8196, 0.9659]]}, "structure_after_r2scan": {"lattice_angstrom": [[9.228, 5.328, 0.0], [-9.228, 5.328, 0.0], [0.0, 0.0, 46.287]], "sites_fractional": [["Si", 0.0046, 0.5071, 0.5918], ["Si", 0.1631, 0.8274, 0.5929], ["Si", 0.0014, 1.0, 0.5915], ["Si", 0.1667, 0.3317, 0.5902], ["Si", 0.3368, 0.6653, 0.5902], ["Si", 0.3307, 0.1657, 0.591], ["Si", 0.5013, 0.5025, 0.59], ["Si", 0.662, 0.8268, 0.5909], ["Si", 0.4991, 0.9984, 0.5923], ["Si", 0.6762, 0.3382, 0.5924], ["Si", 0.8316, 0.6768, 0.5945], ["Si", 0.828, 0.1681, 0.5933], ["C", 0.1712, 0.668, 0.5778], ["C", 0.3313, 0.9982, 0.5799], ["C", 0.1659, 0.1662, 0.5768], ["C", 0.3315, 0.4969, 0.5771], ["C", 0.5001, 0.8345, 0.5776], ["C", 0.5026, 0.3331, 0.5803], ["C", 0.6651, 0.6659, 0.5766], ["C", 0.8317, 1.0, 0.5809], ["C", 0.6648, 0.1666, 0.5784], ["C", 0.8371, 0.5072, 0.5792], ["C", 0.0028, 0.836, 0.5787], ["C", 0.9985, 0.3338, 0.5799], ["Si", 0.1675, 0.6672, 0.5374], ["Si", 0.3323, 0.9991, 0.5381], ["Si", 0.1664, 0.1661, 0.5368], ["Si", 0.3328, 0.4994, 0.5369], ["Si", 0.4999, 0.8335, 0.5373], ["Si", 0.501, 0.3334, 0.538], ["Si", 0.6667, 0.6665, 0.5371], ["Si", 0.8327, 0.9998, 0.5383], ["Si", 0.6664, 0.1666, 0.5378], ["Si", 0.8341, 0.5021, 0.5383], ["Si", 0.0006, 0.8337, 0.538], ["Si", 0.9992, 0.3334, 0.5381], ["C", 0.1667, 0.5, 0.5242], ["C", 0.3333, 0.8333, 0.5242], ["C", 0.1667, 1.0, 0.5242], ["C", 0.3333, 0.3333, 0.5242], ["C", 0.5, 0.6667, 0.5242], ["C", 0.5, 0.1667, 0.5242], ["C", 0.6667, 0.5, 0.5242], ["C", 0.8333, 0.8333, 0.5242], ["C", 0.6667, 1.0, 0.5242], ["C", 0.8333, 0.3333, 0.5242], ["C", 0.0, 0.6667, 0.5242], ["C", 0.0, 0.1667, 0.5242], ["Si", 0.1667, 0.5, 0.4833], ["Si", 0.3333, 0.8333, 0.4833], ["Si", 0.1667, 1.0, 0.4833], ["Si", 0.3333, 0.3333, 0.4833], ["Si", 0.5, 0.6667, 0.4833], ["Si", 0.5, 0.1667, 0.4833], ["Si", 0.6667, 0.5, 0.4833], ["Si", 0.8333, 0.8333, 0.4833], ["Si", 0.6667, 1.0, 0.4833], ["Si", 0.8333, 0.3333, 0.4833], ["Si", 0.0, 0.6667, 0.4833], ["Si", 0.0, 0.1667, 0.4833], ["C", 0.1667, 0.6667, 0.4696], ["C", 0.3333, 0.0, 0.4696], ["C", 0.1667, 0.1667, 0.4696], ["C", 0.3333, 0.5, 0.4696], ["C", 0.5, 0.8333, 0.4696], ["C", 0.5, 0.3333, 0.4696], ["C", 0.6667, 0.6667, 0.4696], ["C", 0.8333, 0.0, 0.4696], ["C", 0.6667, 0.1667, 0.4696], ["C", 0.8333, 0.5, 0.4696], ["C", 0.0, 0.8333, 0.4696], ["C", 0.0, 0.3333, 0.4696], ["Si", 0.1667, 0.6667, 0.4289], ["Si", 0.3333, 0.0, 0.4289], ["Si", 0.1667, 0.1667, 0.4289], ["Si", 0.3333, 0.5, 0.4289], ["Si", 0.5, 0.8333, 0.4289], ["Si", 0.5, 0.3333, 0.4289], ["Si", 0.6667, 0.6667, 0.4289], ["Si", 0.8333, 0.0, 0.4289], ["Si", 0.6667, 0.1667, 0.4289], ["Si", 0.8333, 0.5, 0.4289], ["Si", 0.0, 0.8333, 0.4289], ["Si", 0.0, 0.3333, 0.4289], ["C", 1.0, 0.5, 0.4154], ["C", 0.1667, 0.8333, 0.4154], ["C", 0.0, 0.0, 0.4154], ["C", 0.1667, 0.3333, 0.4154], ["C", 0.3333, 0.6667, 0.4154], ["C", 0.3333, 0.1667, 0.4154], ["C", 0.5, 0.5, 0.4154], ["C", 0.6667, 0.8333, 0.4154], ["C", 0.5, 1.0, 0.4154], ["C", 0.6667, 0.3333, 0.4154], ["C", 0.8333, 0.6667, 0.4154], ["C", 0.8333, 0.1667, 0.4154], ["Si", 1.0, 0.5, 0.3745], ["Si", 0.1667, 0.8333, 0.3745], ["Si", 0.0, 0.0, 0.3745], ["Si", 0.1667, 0.3333, 0.3745], ["Si", 0.3333, 0.6667, 0.3745], ["Si", 0.3333, 0.1667, 0.3745], ["Si", 0.5, 0.5, 0.3745], ["Si", 0.6667, 0.8333, 0.3745], ["Si", 0.5, 1.0, 0.3745], ["Si", 0.6667, 0.3333, 0.3745], ["Si", 0.8333, 0.6667, 0.3745], ["Si", 0.8333, 0.1667, 0.3745], ["C", 0.1667, 0.6667, 0.3608], ["C", 0.3333, 0.0, 0.3608], ["C", 0.1667, 0.1667, 0.3608], ["C", 0.3333, 0.5, 0.3608], ["C", 0.5, 0.8333, 0.3608], ["C", 0.5, 0.3333, 0.3608], ["C", 0.6667, 0.6667, 0.3608], ["C", 0.8333, 0.0, 0.3608], ["C", 0.6667, 0.1667, 0.3608], ["C", 0.8333, 0.5, 0.3608], ["C", 0.0, 0.8333, 0.3608], ["C", 0.0, 0.3333, 0.3608], ["H", 0.1667, 0.6667, 0.3377], ["H", 0.3333, 0.0, 0.3377], ["H", 0.1667, 0.1667, 0.3377], ["H", 0.3333, 0.5, 0.3377], ["H", 0.5, 0.8333, 0.3377], ["H", 0.5, 0.3333, 0.3377], ["H", 0.6667, 0.6667, 0.3377], ["H", 0.8333, 0.0, 0.3377], ["H", 0.6667, 0.1667, 0.3377], ["H", 0.8333, 0.5, 0.3377], ["H", 0.0, 0.8333, 0.3377], ["H", 0.0, 0.3333, 0.3377], ["Si", 0.9973, 0.4957, 0.9996], ["Si", 0.1668, 0.8297, 0.0013], ["Si", 0.9982, 0.9965, 0.0], ["Si", 0.1695, 0.3373, 0.9999], ["Si", 0.3329, 0.6629, 0.0015], ["Si", 0.3373, 0.1661, 0.9995], ["Si", 0.4968, 0.5006, 0.0012], ["Si", 0.6622, 0.8333, 0.9991], ["Si", 0.501, 0.0025, 0.0023], ["Si", 0.6639, 0.3302, 0.0016], ["Si", 0.8342, 0.6731, 0.9995], ["Si", 0.8298, 0.1613, 0.9974], ["C", 0.1646, 0.6625, 0.0135], ["C", 0.3313, 0.9988, 0.0141], ["C", 0.1679, 0.1664, 0.0112], ["C", 0.3327, 0.4991, 0.0157], ["C", 0.4965, 0.8334, 0.014], ["C", 0.4986, 0.3339, 0.0139], ["C", 0.6658, 0.6665, 0.013], ["C", 0.8333, 0.9979, 0.0131], ["C", 0.6683, 0.1671, 0.0148], ["C", 0.8321, 0.5018, 0.0118], ["C", 0.0017, 0.833, 0.0141], ["C", 0.9988, 0.3304, 0.0124], ["Si", 0.1662, 0.6654, 0.0544], ["Si", 0.3327, 0.9999, 0.0547], ["Si", 0.167, 0.1667, 0.0536], ["Si", 0.333, 0.4998, 0.0552], ["Si", 0.4995, 0.8335, 0.0545], ["Si", 0.4993, 0.3333, 0.0545], ["Si", 0.6667, 0.6668, 0.054], ["Si", 0.8332, 0.9997, 0.0537], ["Si", 0.6676, 0.1666, 0.0547], ["Si", 0.833, 0.5005, 0.0539], ["Si", 0.9998, 0.8331, 0.0545], ["Si", 0.9996, 0.3323, 0.0536], ["C", 0.1667, 0.5, 0.0679], ["C", 0.3333, 0.8333, 0.0679], ["C", 0.1667, 1.0, 0.0679], ["C", 0.3333, 0.3333, 0.0679], ["C", 0.5, 0.6667, 0.0679], ["C", 0.5, 0.1667, 0.0679], ["C", 0.6667, 0.5, 0.0679], ["C", 0.8333, 0.8333, 0.0679], ["C", 0.6667, 1.0, 0.0679], ["C", 0.8333, 0.3333, 0.0679], ["C", 0.0, 0.6667, 0.0679], ["C", 0.0, 0.1667, 0.0679], ["Si", 0.1667, 0.5, 0.1088], ["Si", 0.3333, 0.8333, 0.1088], ["Si", 0.1667, 1.0, 0.1088], ["Si", 0.3333, 0.3333, 0.1088], ["Si", 0.5, 0.6667, 0.1088], ["Si", 0.5, 0.1667, 0.1088], ["Si", 0.6667, 0.5, 0.1088], ["Si", 0.8333, 0.8333, 0.1088], ["Si", 0.6667, 1.0, 0.1088], ["Si", 0.8333, 0.3333, 0.1088], ["Si", 0.0, 0.6667, 0.1088], ["Si", 0.0, 0.1667, 0.1088], ["C", 0.1667, 0.6667, 0.1224], ["C", 0.3333, 0.0, 0.1224], ["C", 0.1667, 0.1667, 0.1224], ["C", 0.3333, 0.5, 0.1224], ["C", 0.5, 0.8333, 0.1224], ["C", 0.5, 0.3333, 0.1224], ["C", 0.6667, 0.6667, 0.1224], ["C", 0.8333, 0.0, 0.1224], ["C", 0.6667, 0.1667, 0.1224], ["C", 0.8333, 0.5, 0.1224], ["C", 0.0, 0.8333, 0.1224], ["C", 0.0, 0.3333, 0.1224], ["Si", 0.1667, 0.6667, 0.1632], ["Si", 0.3333, 0.0, 0.1632], ["Si", 0.1667, 0.1667, 0.1632], ["Si", 0.3333, 0.5, 0.1632], ["Si", 0.5, 0.8333, 0.1632], ["Si", 0.5, 0.3333, 0.1632], ["Si", 0.6667, 0.6667, 0.1632], ["Si", 0.8333, 0.0, 0.1632], ["Si", 0.6667, 0.1667, 0.1632], ["Si", 0.8333, 0.5, 0.1632], ["Si", 0.0, 0.8333, 0.1632], ["Si", 0.0, 0.3333, 0.1632], ["C", 1.0, 0.5, 0.1767], ["C", 0.1667, 0.8333, 0.1767], ["C", 0.0, 0.0, 0.1767], ["C", 0.1667, 0.3333, 0.1767], ["C", 0.3333, 0.6667, 0.1767], ["C", 0.3333, 0.1667, 0.1767], ["C", 0.5, 0.5, 0.1767], ["C", 0.6667, 0.8333, 0.1767], ["C", 0.5, 1.0, 0.1767], ["C", 0.6667, 0.3333, 0.1767], ["C", 0.8333, 0.6667, 0.1767], ["C", 0.8333, 0.1667, 0.1767], ["Si", 1.0, 0.5, 0.2176], ["Si", 0.1667, 0.8333, 0.2176], ["Si", 0.0, 0.0, 0.2176], ["Si", 0.1667, 0.3333, 0.2176], ["Si", 0.3333, 0.6667, 0.2176], ["Si", 0.3333, 0.1667, 0.2176], ["Si", 0.5, 0.5, 0.2176], ["Si", 0.6667, 0.8333, 0.2176], ["Si", 0.5, 1.0, 0.2176], ["Si", 0.6667, 0.3333, 0.2176], ["Si", 0.8333, 0.6667, 0.2176], ["Si", 0.8333, 0.1667, 0.2176], ["C", 0.1667, 0.6667, 0.2312], ["C", 0.3333, 0.0, 0.2312], ["C", 0.1667, 0.1667, 0.2312], ["C", 0.3333, 0.5, 0.2312], ["C", 0.5, 0.8333, 0.2312], ["C", 0.5, 0.3333, 0.2312], ["C", 0.6667, 0.6667, 0.2312], ["C", 0.8333, 0.0, 0.2312], ["C", 0.6667, 0.1667, 0.2312], ["C", 0.8333, 0.5, 0.2312], ["C", 0.0, 0.8333, 0.2312], ["C", 0.0, 0.3333, 0.2312], ["H", 0.1667, 0.6667, 0.2543], ["H", 0.3333, 0.0, 0.2543], ["H", 0.1667, 0.1667, 0.2543], ["H", 0.3333, 0.5, 0.2543], ["H", 0.5, 0.8333, 0.2543], ["H", 0.5, 0.3333, 0.2543], ["H", 0.6667, 0.6667, 0.2543], ["H", 0.8333, 0.0, 0.2543], ["H", 0.6667, 0.1667, 0.2543], ["H", 0.8333, 0.5, 0.2543], ["H", 0.0, 0.8333, 0.2543], ["H", 0.0, 0.3333, 0.2543], ["O", 0.2007, 0.366, 0.9646], ["O", 0.3087, 0.9043, 0.9195], ["O", 0.7118, 0.3459, 0.6272], ["O", 0.8264, 0.7158, 0.6268], ["P", 0.9175, 0.8449, 0.9433], ["O", 0.4965, 0.5227, 0.6252], ["O", 0.5237, 0.0697, 0.732], ["O", 0.3269, 0.8149, 0.7647], ["P", 0.5117, 0.1686, 0.9513], ["P", 0.1689, 0.172, 0.639], ["P", 0.1508, 0.4436, 0.7926], ["O", 0.4179, 0.3729, 0.6747], ["O", 0.5103, 0.6567, 0.671], ["La", 0.7775, 0.2944, 0.8212], ["P", 0.096, 0.6592, 0.6494], ["O", 0.7011, 0.3358, 0.74], ["O", 0.7505, 0.8996, 0.7296], ["O", 0.5968, 0.9325, 0.6714], ["O", 0.0397, 0.8387, 0.9247], ["O", 0.3312, 0.6369, 0.9661], ["O", 0.8819, 0.3594, 0.6698], ["O", 0.6411, 0.8289, 0.9655], ["O", 0.2427, 0.6116, 0.8011], ["O", 0.1564, 0.737, 0.8648], ["P", 0.7678, 0.2717, 0.6498], ["O", 0.6383, 0.3054, 0.9665], ["O", 0.5142, 0.5473, 0.7976], ["O", 0.662, 0.9102, 0.8789], ["O", 0.0318, 0.5292, 0.6267], ["O", 0.503, 0.0281, 0.9666], ["O", 0.9915, 0.487, 0.9645], ["O", 0.2866, 0.8535, 0.8172], ["P", 0.9757, 0.3151, 0.8863], ["O", 0.9093, 0.0904, 0.696], ["O", 0.2149, 0.4524, 0.7594], ["O", 0.9584, 0.6372, 0.6654], ["O", 0.8093, 0.1751, 0.6289], ["O", 0.5825, 0.2389, 0.8564], ["O", 0.1107, 0.6469, 0.9241], ["P", 0.2892, 0.3745, 0.7453], ["O", 0.9814, 0.1174, 0.7493], ["O", 0.4121, 0.2875, 0.8237], ["P", 0.9555, 0.713, 0.6958], ["P", 0.2393, 0.7503, 0.7909], ["O", 0.9272, 0.9916, 0.8657], ["O", 0.543, 0.164, 0.9209], ["O", 0.9216, 0.3848, 0.8661], ["O", 0.3729, 0.9672, 0.6742], ["O", 0.6387, 0.4027, 0.7954], ["O", 0.3599, 0.6554, 0.6257], ["O", 0.6273, 0.7967, 0.6261], ["O", 0.2232, 0.3303, 0.7137], ["O", 0.3819, 0.2877, 0.8779], ["O", 0.3699, 0.1644, 0.9635], ["P", 0.9651, 0.4992, 0.9315], ["O", 0.7914, 0.1636, 0.733], ["O", 0.8505, 0.7078, 0.9638], ["O", 0.2411, 0.2329, 0.7626], ["P", 0.0874, 0.0791, 0.7665], ["O", 0.028, 0.0362, 0.6277], ["La", 0.6549, 0.9719, 0.9272], ["P", 0.6593, 0.1799, 0.7475], ["O", 0.8132, 0.1475, 0.9634], ["O", 0.62, 0.1716, 0.6651], ["O", 0.6641, 0.1533, 0.7792], ["O", 0.3455, 0.5169, 0.9198], ["O", 0.8523, 0.7109, 0.7868], ["O", 0.0415, 0.8253, 0.8263], ["P", 0.3382, 0.505, 0.9508], ["O", 0.9953, 0.3945, 0.7888], ["O", 0.25, 0.009, 0.8529], ["O", 0.8212, 0.8626, 0.9235], ["O", 0.4948, 0.989, 0.6271], ["O", 0.1088, 0.31, 0.8789], ["P", 0.4939, 0.3106, 0.8566], ["O", 0.2093, 0.67, 0.6684], ["O", 0.4704, 0.4992, 0.9658], ["O", 0.0179, 0.8717, 0.6877], ["La", 0.2757, 0.9227, 0.723], ["O", 0.1718, 0.3089, 0.6264], ["P", 0.4934, 0.6538, 0.6398], ["O", 0.0022, 0.9781, 0.9643], ["P", 0.851, 0.061, 0.7265], ["O", 0.1092, 0.9675, 0.7518], ["O", 0.8323, 0.4962, 0.9237], ["O", 0.3191, 0.1591, 0.7107], ["La", 0.778, 0.8521, 0.6779], ["O", 0.9984, 0.384, 0.9183], ["P", 0.1686, 0.8091, 0.9322], ["P", 0.5137, 0.0016, 0.6617], ["O", 0.0381, 0.6867, 0.7187], ["O", 0.1973, 0.3663, 0.8123], ["P", 0.3048, 0.2671, 0.6934], ["O", 0.7981, 0.0967, 0.8388], ["O", 0.1482, 0.7973, 0.628], ["O", 0.8965, 0.5549, 0.8231], ["O", 0.1616, 0.1687, 0.6713], ["La", 0.6956, 0.5434, 0.7513], ["P", 0.8041, 0.0225, 0.8661], ["P", 0.1849, 0.8537, 0.8449], ["O", 0.7929, 0.6487, 0.7019], ["La", 0.1517, 0.1668, 0.8458], ["O", 0.5977, 0.4798, 0.8459], ["P", 0.9517, 0.6898, 0.8063], ["P", 0.5432, 0.4438, 0.8128], ["O", 0.3004, 0.1631, 0.6269], ["O", 0.8498, 0.1511, 0.8929], ["O", 0.0534, 0.0657, 0.7976], ["O", 0.0775, 0.7018, 0.7844], ["O", 0.4479, 0.4612, 0.7419], ["O", 0.1672, 0.8165, 0.9661]]}, "definitions": "The barrier for holes is the channel's valence edge less the insulator's, and that for electrons is the insulator's conduction edge less the channel's. By our own rule, the glass's valence edge passes over one filled level for every 20 anions, which in oxides usually puts it 0.2 to 0.7 eV under the highest, and with nitrogen can put it further. Its conduction edge passes over up to as many empty levels that are spread over fewer than ten atoms.", "run_times": ["r²SCAN and HSE06 on the channel's crystal (8 atoms): 8 s on 16 vCPUs (Intel Xeon).", "melt, quench and vibrations of the glass with PET-MAD, 6 runs (99 atoms): 812 to 2,364 s each on 4 vCPUs (AMD EPYC, Intel Xeon).", "r²SCAN relaxation of the glass in the DFT code, 6 runs (99 atoms): 220 to 445 s each on 16 vCPUs (AMD EPYC).", "levels of the glass in the DFT code, once with HSE06 and twice with dielectric-dependent PBE0, 6 runs (99 atoms): 234 to 857 s each on 16 vCPUs (AMD EPYC, Intel Xeon).", "melt and quench of the insulator on the channel with PET-MAD, 10 runs (279 atoms): 744 to 5,520 s each on 16 vCPUs (AMD EPYC, Intel Xeon).", "r²SCAN relaxation of the stack in the DFT code, 10 runs (375 atoms): 284 to 669 s each on 16 vCPUs (AMD EPYC, Intel Xeon)."]}